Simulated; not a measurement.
{"material": "amorphous Y₀.₈B₀.₂O₁.₀₉N₀.₂₇ on GaN", "family": "amorphous insulators on GaN and silicon carbide", "design": {"channel": "GaN", "host": "Y", "guest": "B", "share": 0.2, "nitrogen": 0.2}, "what": "band alignment of amorphous Y₀.₈B₀.₂O₁.₀₉N₀.₂₇ on GaN(0001)", "method": "The line-up is the mean of 10 stacks in r²SCAN, and the insulator's edges are the median of 6 vibrating cells in dielectric-dependent PBE0. All were quenched with the learned potential PET-MAD. The channel's edges are HSE06's, with spin–orbit coupling. The code is our DFT code, but for the channel's lattice and spin–orbit shift and the permittivity, which are VASP's. The interfaces are abrupt, with no interlayer. A stack has a gap if r²SCAN gives it over 0.3 eV at its one k-point. The others are averaged in, and the barriers are unsound if they are the majority. The optical permittivity is from r²SCAN in VASP.", "check_against_measurements": {"summary": "Barriers for holes were compared with 18 photoemission values from three groups, mostly of simple oxides on GaN. A change of insulator within one group's values was 0.63 eV off, against 1.03 eV for predicting no change, but among the metal oxides alone it was hardly better than predicting no change. Barriers for electrons failed the same check (1.6 eV off, no better than no change), and oxynitrides, the interface's own dipole and the other properties are unchecked.", "properties": {"barrier for holes": {"bar": "missed, with an error in a change of 0.63 eV, where 0.5 was allowed and predicting no change gives 1.03", "least_change_taken_as_resolved": "0.65 eV"}}, "failed": {"barrier for electrons": "an error in a change of 1.63 eV, against a bar of 0.50 and 1.60 for predicting no change"}}, "known_limit": "Against 12 measured cases on GaN and SiC, ten of this method's conduction edges were within about 0.8 eV, as often high as low. MgO's was about 3 eV too low, and that of an oxide of Al and Ti 1.5 eV too high. So a change in the barrier for electrons between insulators was no better than predicting none.", "caveats": ["By our own rule, a cell is partly crystallised if its cations' strongest Bragg peak is over half a perfect crystal's. Glassy ones have 0.15 to 0.4 of it, and some lie between.", "The hybrid's gaps of these glasses can miss those of real films by about 2 eV either way. Silica's is 9.9 eV against a measured 8.9 (Afanas'ev and Stesmans, 2000), and MgO's barriers on GaN are 2.3 eV for holes and 0.1 for electrons, against a measured 1.2 and 2.8 (Supardan and colleagues, 2019)."], "percent_of_stacks_with_a_gap": 100.0, "channel_gap_ev": 3.154, "values": {"electron_barrier_ev": 1.282, "hole_barrier_ev": 0.197, "insulator_gap_ev": 4.634, "density_g_cm3": 4.515, "optical_permittivity": 3.847}, "standard_errors_of_sampling": {"electron_barrier_ev": 0.133, "hole_barrier_ev": 0.159, "insulator_gap_ev": 0.106, "density_g_cm3": 0.063, "optical_permittivity": 0.06}, "partly_crystallised_but_counted_with_the_rest": {"stacks": "0 of 10", "cells_of_the_glass": "0 of 6"}, "definitions": "The barrier for holes is the channel's valence edge less the insulator's, and that for electrons is the insulator's conduction edge less the channel's. By our own rule, the glass's valence edge passes over one filled level for every 20 anions, which in oxides usually puts it 0.2 to 0.7 eV under the highest, and with nitrogen can put it further. Its conduction edge passes over up to as many empty levels that are spread over fewer than ten atoms.", "run_times": ["r²SCAN and HSE06 on the channel's crystal in our DFT code (4 atoms): 11 s on 16 vCPUs (Intel Xeon).", "melt, quench and vibrations of the glass with PET-MAD, 6 runs (104 atoms): 889 to 1,071 s each on 4 vCPUs (Intel Xeon).", "r²SCAN relaxation of the glass in our DFT code, 6 runs (104 atoms): 426 to 1,480 s each on 16 vCPUs (Intel Xeon).", "levels of the glass in our DFT code, once with HSE06 and twice with dielectric-dependent PBE0, 6 runs (104 atoms): 268 to 472 s each on 16 vCPUs (Intel Xeon).", "melt and quench of the insulator on the channel with PET-MAD, 10 runs (285 atoms): 493 to 1,374 s each on 16 vCPUs (AMD EPYC, Intel Xeon).", "r²SCAN relaxation of the stack in our DFT code, 10 runs (375 atoms): 441 to 1,314 s each on 16 vCPUs (Intel Xeon)."]}